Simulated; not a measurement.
{"formula": "C40H24CuN6O6", "space_group": "P-1", "property": "band gap and magnetic moments under pressure", "method": {"name": "r²SCAN+rVV10, from cells of slightly less and more volume with the shape and atoms relaxed, at 0 K", "program": "dft", "known_error": "In our tests of r²SCAN on nine mostly stiff crystals without moments, the gap's dE/d ln V was on average 1.0 eV from the measured one and its dE/dP 7 meV per GPa, though a soft crystal's error per GPa can be many times that, and those tests say nothing of a magnet's slopes."}, "notes": ["Its molecules, chains or layers are only weakly bound to one another, so the modulus, and any slope per GPa, is rough.", "The remaining notes are on the crystal's structure and ground state.", "Without a U, the gap in r²SCAN+rVV10 of a compound with moments on an open d shell can be several times too narrow.", "r²SCAN+rVV10 can choose the wrong magnetic order, or give one to a crystal that really has none."], "caution": "Some of these results are doubtful; see the notes after them.", "structure": {"cell": {"a": 8.708, "b": 9.755, "c": 11.667, "alpha": 108.64, "beta": 96.82, "gamma": 115.21}, "sites": [["N", "2i", 0.011, 0.9496, 0.8214], ["N", "2i", 0.1896, 0.2409, 0.0557], ["N", "2i", 0.3795, 0.9402, 0.0939], ["H", "2i", -0.0007, 0.2945, -0.0066], ["H", "2i", 0.01, 0.8486, 0.4736], ["H", "2i", 0.0562, 0.6047, 0.6519], ["H", "2i", 0.1067, 0.8145, 0.2505], ["H", "2i", 0.219, 0.5926, 0.049], ["H", "2i", 0.2516, 0.109, 0.2383], ["H", "2i", 0.2596, 0.4902, 0.4469], ["H", "2i", 0.2745, 0.0039, 0.8641], ["H", "2i", 0.2831, 0.9408, 0.643], ["H", "2i", 0.3971, 0.2086, 0.1235], ["H", "2i", 0.4197, 0.9079, 0.3463], ["H", "2i", 0.4639, 0.2993, 0.846], ["Cu", "1a", 0, 0, 0], ["C", "2i", 0.0037, 0.5991, 0.2934], ["C", "2i", 0.0104, 0.8765, 0.5711], ["C", "2i", 0.0489, 0.5068, 0.348], ["C", "2i", 0.1401, 0.3467, 0.0362], ["C", "2i", 0.1361, 0.1019, 0.2677], ["C", "2i", 0.1406, 0.7435, 0.2932], ["C", "2i", 0.1439, 0.1411, 0.3954], ["C", "2i", 0.1585, 0.964, 0.7892], ["C", "2i", 0.1618, 0.9287, 0.6647], ["C", "2i", 0.1759, 0.4483, 0.7552], ["C", "2i", 0.2249, 0.5596, 0.4029], ["C", "2i", 0.2617, 0.5118, 0.0697], ["C", "2i", 0.3087, 0.196, 0.4806], ["C", "2i", 0.3167, 0.7963, 0.3478], ["C", "2i", 0.3298, 0.4865, 0.7956], ["C", "2i", 0.3605, 0.2968, 0.1107], ["C", "2i", 0.3615, 0.7055, 0.404], ["C", "2i", 0.4391, 0.5719, 0.1276], ["C", "2i", 0.4597, 0.2403, 0.5362], ["C", "2i", 0.4912, 0.463, 0.1498], ["O", "2i", 0.2341, 0.9226, 0.0372], ["O", "2i", 0.4341, 0.8458, 0.0398], ["O", "2i", 0.4647, 0.0517, 0.2036]], "relaxed_in": "r²SCAN+rVV10", "starting_structure": "a measured one from the Crystallography Open Database"}, "values": {"gap_slope_with_pressure_meV_per_GPa": 11.8, "gap_slope_with_log_volume_eV": -0.15, "least_direct_gap_slope_with_log_volume_eV": -0.75, "log_moment_slope_with_log_volume": null, "hydrostatic_bulk_modulus_GPa": 12.6}, "ground_state": {"method": "r²SCAN+rVV10", "program": "dft", "energy_above_hull_meV_per_atom": 427, "band_gap_eV": 1.65, "magnetic_order": "ferromagnetic", "kind_of_order_is_decided_in_this_method": false}, "notes_on_the_results": {"notes": ["With 2% less and more volume (steps of 0.02 in ln V), and the shape and atoms relaxed, in the same magnetic order, the pressure changes by +0.27 and −0.23 GPa, which is a bulk modulus of 12.6 GPa. Each 1% of volume changes a by 0.15%, b by 0.71% and c by 0.22%, and the angles too.", "The r²SCAN+rVV10 gap changes by +2 meV when squeezed and by −4 meV when stretched, so dE/d ln V is −0.15 eV and dE/dP is 11.8 meV per GPa.", "The least direct gap changes by +11 meV when squeezed and by −19 meV when stretched, so its dE/d ln V is −0.75 eV and its dE/dP is 59.8 meV per GPa. The two sides differ, so that slope is rough.", "The moments are too weak for a slope, at 0.017 μB per atom. From the squeezed cell to the stretched one, the integral of the spin density's size is 0.017, 0.017 and 0.017 μB per atom.", "A slope of under 1 eV in the volume is within the method's error, so even its sign is unsure.", "The remaining notes are on the crystal's structure and ground state.", "The magnetic order is undecided, since the lowest states are too close to rank with confidence. The spins lie 8.7 Å or more apart and hardly couple, so they would be paramagnetic at all but the lowest temperatures."]}, "run_times": {"this_property": ["r²SCAN+rVV10 relaxation in a fixed cell, 11 runs (77 atoms, 60 k-points, spin-polarised): from 73 s (1 step) to 4.9 min (9 steps) on 16 vCPUs (AMD EPYC), summing to 37 min.", "r²SCAN+rVV10 single point with band energies, 3 runs (77 atoms, 60 k-points, bands at 68 k-points, spin-polarised): 98 s to 2.1 min each on 16 vCPUs (AMD EPYC), summing to 5.4 min.", "Together these used 11 vCPU-hours."]}}